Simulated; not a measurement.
{"formula": "LaYAu2", "space_group": "P4/mmm", "property": "Bader charges", "method": {"name": "r²SCAN, with Bader's analysis of the density", "program": "our DFT code", "known_error": "In our tests on over 100 crystals, our DFT code's and VASP's mean charges of an element differed by 0.01 e in the median, and by about 0.3 e at most, in perchlorates, where our DFT code's match a calculation with all the electrons."}, "notes": ["A Bader charge is not an oxidation state: in a salt it's usually smaller, and in an alloy it also counts how the atoms share the space.", "Our own script averages the atoms' charges, and gives any maximum of the density on a bond between two like atoms of a non-metal or metalloid to those atoms.", "Electrons between the atoms, as in an electride, count as an atom's unless the density has a maximum there.", "The values leave out spin–orbit coupling."], "caution": "The crystal's structure or ground state is in some doubt; see the notes after the results.", "structure": {"cell": {"a": 5.217, "c": 3.665}, "sites": [["La", "1a", 0, 0, 0], ["Y", "1c", 0.5, 0.5, 0], ["Au", "2e", 0, 0.5, 0.5]], "relaxed_in": "r²SCAN", "starting_structure": "a calculated one from the Alexandria database"}, "values": {"mean_charges_e": {"La": 1.5, "Y": 1.72, "Au": -1.61}, "mean_basin_volumes_Å3": {"La": 21.6, "Y": 16.6, "Au": 30.8}}, "ground_state": {"method": "r²SCAN", "program": "our DFT code", "energy_above_hull_meV_per_atom": 75, "magnetic_order": "none"}, "notes_on_the_results": {"notes": ["The remaining notes are on the crystal's structure and ground state.", "Another structure of this formula, one from OQMD in space group Amm2, lies 55 meV per atom below the crystal."]}, "run_times": {"this_property": ["Our DFT code, r²SCAN single point with Bader charges (4 atoms, 2,106 k-points): 24 s on 4 vCPUs (Intel Xeon)."]}}